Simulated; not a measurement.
{"formula": "CdZn3Se4", "space_group": "P-4m2", "property": "point defect", "of": {"defect": "Nd on Cd's site"}, "method": {"name": "HSE06 supercell at one k-point, with the atoms held where r²SCAN+rVV10 left them after a search in PBEsol, and corrected for its size, with the 4f electrons of Nd held in the core, as many as Nd³⁺ has", "program": "VASP 6.6.1, with our DFT code for the band gap and the permittivities, and pydefect 0.10.1 for the correction", "known_error": "This sort of defect wasn't checked systematically, but donors' levels deeper than 0.1 eV were 0.3 eV from measured ones on average, and anion vacancies' 0.5 eV; any level at which the 4f shell of Nd gains or loses an electron is missing, and so is any charge that needs one."}, "notes": ["Charges from +1 to −1 were calculated, in a supercell of 64 atoms whose images lie 11.5 Å apart. There, at one mean-value k-point, away from Γ, VASP relaxed eight defect structures with PBEsol, and then, with r²SCAN+rVV10, the best at each charge that the defect held. A relaxation stops, often at its first step in the second functional, once it is predicted to gain under 4 meV more in the first or 8 meV in the second, and that gain is counted. One that runs out of steps may have up to 50 meV left. The size correction (after Kumagai and Oba) uses a static permittivity of 9.5 to 9.6 by axis.", "Only the nearest neighbours are listed, so longer bonds may be left out.", "A shallow level's depth isn't the hybrid's own, since the model takes its mass and permittivity from the study in r²SCAN.", "The remaining notes are on the crystal's structure and ground state.", "The gap in r²SCAN+rVV10 is typically 20 to 30% too narrow, by our tests."], "caution": "Some of these results are doubtful; see the notes after them.", "structure": {"cell": {"a": 4.051, "c": 11.604}, "sites": [["Cd", "1a", 0, 0, 0], ["Zn", "1d", 0, 0, 0.5], ["Zn", "2f", 0.5, 0.5, 0.2616], ["Se", "2g", 0, 0.5, 0.1432], ["Se", "2g", 0, 0.5, 0.6192]], "relaxed_in": "r²SCAN+rVV10", "starting_structure": "a calculated one from the Alexandria database"}, "values": {"host_band_gap_eV": 2.11, "stable_charges": [1, 0], "transition_levels": [{"charges": "+1/0", "above_valence_band_eV": 2.09, "below_conduction_band_eV": 0.02, "kind": "shallow donor"}]}, "ground_state": {"method": "r²SCAN+rVV10", "program": "our DFT code", "energy_above_hull_meV_per_atom": 10, "magnetic_order": "none"}, "notes_on_the_results": {"notes": ["VASP then ran HSE06 on two of the defect's structures and on the perfect cell, with the atoms held. Those are the states that were stable in r²SCAN or might become so, and the hybrid hasn't tested any other charge. The valence-band top is the perfect cell's highest level, moved by r²SCAN's step from its k-point to the true top, and the gap of 2.1 eV is HSE06's by our DFT code.", "As the Fermi level rises through the gap, the defect's charge goes from +1 to 0. (+1/0) is shallow: no deeper state of its electron was found, and a hydrogen-like model with a calculated band mass of 0.13 free-electron masses binds it by roughly 0.019 eV. No negative state was found to be stable in the gap.", "Counting from the valence-band top, the study from r²SCAN+rVV10's energies, in the same gap, has (+1/0) shallow, about 0.019 eV from the conduction-band bottom by a hydrogen-like model.", "At a charge of +1, it has 4 Se at 2.78 Å, where Cd had 4 Se at 2.62 Å.", "In HSE06 some of the charge is in a band at a charge of 0, so that state is left out.", "The 4f electrons of Nd are held in the core, so any band edge, level or trapping that they would bring is left out. At a charge of −1 the extra electrons spread widely from each of the search's usual starting structures that settled in PBEsol, whose conduction band lies too low. So four distorted starting structures were relaxed again at a k-point where that band lies 0.75 eV higher. None gave a settled structure with those electrons localised in the gap. A DX centre isn't ruled out.", "These further numbers aren't settled. A state at a charge of 0 isn't counted, since some of the charge is in a band. If it is counted, then by HSE06's own states, at +1 and 0, (+1/0) lies 0.63 eV inside the conduction band. The energy of so spread an electron depends on the cell. At its one k-point, the perfect crystal's lowest empty level lies 0.89 eV above the conduction-band bottom, and the electron gains up to 0.09 eV by exchange with itself."]}, "run_times": {"this_property": ["Our DFT code, r²SCAN single point, 2 runs (8 atoms): 9 s (50 k-points) and 14 s (196 k-points) on 4 vCPUs (AMD EPYC).", "Our DFT code, r²SCAN single point with band energies, 3 runs (8 atoms): from 7 s (50 k-points, bands at 3 k-points) to 16 s (50 k-points, bands at 58 k-points) on 4 vCPUs (AMD EPYC), summing to 33 s.", "Our DFT code, HSE06 single point (8 atoms, 50 k-points): 25 s on 16 vCPUs (AMD EPYC).", "Our DFT code, r²SCAN DFPT Γ-point phonons, permittivity and Born charges with their ground state (8 atoms, 100 k-points, 324-point k-mesh for the density and further k-points of its own for the field's response): 54 s on 16 vCPUs (AMD EPYC).", "pydefect, finite-size charge corrections, 8 runs: 2 to 3 s each on 4 vCPUs, summing to 20 s.", "Its runs, timed or not, include those on the perfect crystal, and the semilocal search for the defect's structures."]}}